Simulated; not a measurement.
{"formula": "MnNi4Pt4", "space_group": "I4/mmm", "property": "optical response and colour of a metal", "method": {"name": "r²SCAN", "program": "dft", "known_error": "In our tests on 21 metals, its reflectance near 633 nm missed the measured one by 4 percentage points in the median, but by 19 to 28 in copper, TiN and AuAl₂, and in an earlier test by 38 in VN."}, "notes": ["The spectrum is that of independent particles, without local fields or spin–orbit coupling. The free electrons' damping isn't calculated, but taken as 0.1 eV. The transitions between bands are smeared by 0.1 eV, and their lifetimes, which would smooth peaks and dips, are left out.", "A reflectance is a flat surface's at normal incidence, and the colour is that of its mirror reflection in daylight. They and ε are means over polarisations. The film is free-standing and has that mean ε, and the sunlight is AM1.5G. The sphere is far smaller than the wavelength, and a value for a range is a mean over photon energy.", "These are the figures of the magnetic order that is given, and can change much with that order. The plasma energy and colour can be far off if the moments are false.", "The lowest plasmon is taken as the first energy at which ε₁ rises through zero with an ε₂ under 2, or under 5 if that zero is sharp.", "The remaining notes are on the crystal's structure and ground state.", "r²SCAN can give a metal moments that are too large, or that the real one lacks, and can choose the wrong order."], "values": {"unscreened_plasma_energy_of_free_electrons_eV": 5.49, "least_unscreened_plasma_energy_over_polarisations_eV": 5.43, "polarisation_of_plasmon_and_onset": "none, as they are those of the mean ε", "lowest_plasmon_eV": null, "interband_onset_eV": null, "reflectance_percent": {"450 nm": 60, "550 nm": 61, "633 nm": 65, "650 nm": 66}, "permittivity_at_633_nm": {"ε1": -10, "ε2": 23}, "interband_ε2": {"0.5 eV": 80, "0.75 eV": 55, "1 eV": 43, "1.25 eV": 34, "1.5 eV": 30, "2 eV": 22, "3 eV": 15, "5 eV": 5.7}, "plasmonic_quality_−ε1/ε2_at_633_nm": 0.44, "colour_CIELAB": {"L*": 83, "a*": 2, "b*": 2, "C*": 2}, "sunlight_absorbed_by_an_opaque_piece_percent": 32, "daylight_through_a_10_nm_film_percent": 20, "width_of_hyperbolic_range_eV": 0.0, "absorption_of_a_small_sphere_in_water_um2_per_um3": {"400 to 700 nm": 14, "700 to 1350 nm": 3.8}, "mean_interband_ε2_from_800_to_2500_nm": 45}, "structure": {"cell": {"a": 7.923, "c": 3.772}, "sites": [["Mn", "2a", 0, 0, 0], ["Ni", "8h", 0.336, 0.336, 0], ["Pt", "8i", 0.3213, 0, 0]], "relaxed_in": "r²SCAN", "starting_structure": "a calculated one from the Alexandria database"}, "ground_state": {"method": "r²SCAN", "program": "dft", "energy_above_hull_meV_per_atom": 34, "magnetic_order": "ferromagnetic"}, "notes_on_the_results": {"notes": ["The free electrons' plasma energy is 5.49 eV (5.4 across c and 5.6 along c). The mean ε₁ first rises through zero at 8.78 eV, but with an ε₂ of 3.1 that is too damped to count as a plasmon. With such a loss a zero counts only if its width is under a fifth of its energy, and this one's width is 7.49 eV. The mean ε has no plasmon up to 24 eV.", "The mean ε₂ of the transitions between bands is already over 1 at 0.3 eV, the lowest energy that is looked at, so no onset is given.", "At 633 nm, depending on the polarisation, it reflects 64% across c and 68% along c, a contrast of 4 points.", "The absorption of a small sphere of it in water has no strong, clear peak between 0.5 and 5 eV, but rises to 92 μm² per μm³ by 5 eV. The sphere's plasmon needs ε₁ near −3.5 and a small ε₂."]}, "run_times": {"this_property": ["r²SCAN single point with independent-particle optics (9 atoms, 1,029 k-points, 169 bands, k·p interpolation between the k-points, spin-polarised): 92 s on 16 vCPUs (AMD EPYC)."]}}